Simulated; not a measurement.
{"formula": "Pb5Zr3Ti2O15", "space_group": "Cm", "property": "spontaneous polarisation and its reversal", "method": {"name": "r²SCAN, by the Berry phase along a path from a relaxed non-polar structure, at 0 K", "program": "The DFT code, with our own scripts for that structure, the path, the branch and the barrier", "known_error": "In our tests on 22 ferroelectric phases, the polarisation at 0 K was typically 28% from the one measured at finite temperature and usually too high, by half or more in all five with barriers under 5 meV per atom. At worst it was 6.6 times the measured one in SrBi₂Ta₂O₉ and 3.5 times in Sn₂P₂S₆, or 1.9 and 2.3 times other published values, which we took up only after seeing those misses. No measurement tests the barrier or the field."}, "notes": ["The polarisation is the change from the reference, a non-polar structure halfway to the reversed crystal, on the one branch that the Berry phase follows over 7 points of a path from there to the crystal, which are interpolated and not relaxed. It is the charge that this route carries, and one that moves other atoms, or turns whole molecules, can give another size or the opposite sign.", "The components add as vectors along the cell's oblique axes, and so aren't projections.", "The reference was relaxed with its symmetry held, and is given with its own axes, origin and order of sites.", "The shifts of the crystal's sites run from the reference to the crystal, and are measured from the mean of the O atoms.", "The ideal field comes from the path's steepest slope of the energy against the polarisation, with the whole crystal turning over at once. Real crystals switch at far lower fields, by moving the walls between domains, if they don't break down first.", "Of four far references that were found, DFT was given only the nearest two.", "References were sought only in the crystal's primitive cell. An antipolar order that needs a larger cell wasn't tried, and could lie far lower, even below the crystal.", "Where a cation has a lone pair, as Pb, Bi and Sn can, r²SCAN can greatly overstate the polar distortion, as it did in PbTiO₃ and Sn₂P₂S₆.", "The values leave out spin–orbit coupling.", "The remaining notes are on the crystal's structure and ground state.", "In a wide-gap oxide of Ti, V, Nb, Ta, Mo or W, the gap in r²SCAN is typically 0 to 15% below the measured edge of absorption, by our tests.", "With spin–orbit coupling a gap in r²SCAN is usually too narrow, so it needn't be nearer the real one than the gap without."], "caution": "Some of these results are doubtful; see the notes after them.", "structure": {"cell": {"a": 17.286, "b": 5.779, "c": 7.194, "beta": 105.52}, "sites": [["Pb", "2a", 0, 0, 0], ["Pb", "2a", 0.1833, 0, 0.8013], ["Pb", "2a", 0.3999, 0, 0.6043], ["Pb", "2a", 0.5895, 0, 0.4035], ["Pb", "2a", 0.7812, 0, 0.1879], ["Zr", "2a", 0.3885, 0, 0.0543], ["Zr", "2a", 0.7892, 0, 0.6551], ["Zr", "2a", 0.9903, 0, 0.454], ["Ti", "2a", 0.1926, 0, 0.2646], ["Ti", "2a", 0.5919, 0, 0.8634], ["O", "2a", 0.0918, 0, 0.3165], ["O", "2a", 0.2809, 0, 0.1229], ["O", "2a", 0.4908, 0, 0.9157], ["O", "2a", 0.6837, 0, 0.729], ["O", "2a", 0.8813, 0, 0.5072], ["O", "4b", 0.0426, 0.2635, 0.6335], ["O", "4b", 0.1386, 0.2482, 0.021], ["O", "4b", 0.236, 0.2525, 0.4132], ["O", "4b", 0.3436, 0.2383, 0.8215], ["O", "4b", 0.4469, 0.2581, 0.2245]], "relaxed_in": "r²SCAN", "starting_structure": "a calculated one from the Materials Project"}, "values": {"spontaneous_polarisation_μC_per_cm2": 77.9, "switching_barrier_upper_bound_meV_per_atom": 23.5, "polar_well_depth_upper_bound_meV_per_atom": 19.2, "ideal_switching_field_upper_bound_MV_per_cm": 10.7, "its_components_along_the_axes_μC_per_cm2": {"a": 3.9, "c": 78.8}, "quanta_between_branches_μC_per_cm2": {"a": 80.0, "c": 33.3}, "shifts_along_the_polarisation_Å": {"Pb1": 0.69, "Pb2": 0.17, "Pb3": 0.56, "Pb4": 1.02, "Pb5": 0.34, "Zr1": 0.24, "Zr2": 0.22, "Zr3": 0.26, "Ti1": 0.18, "Ti2": 0.42, "O1": 0.04, "O2": 0.15, "O3": -0.15, "O4": -0.01, "O5": -0.07, "O6": -0.12, "O7": 0.0, "O8": 0.15, "O9": 0.08, "O10": -0.1}, "reference_band_gap_eV": 2.83, "reference_energy_above_the_crystal_meV_per_atom": 19.2, "reference_structure": {"space_group": "C2/m", "cell": {"a": 17.265, "b": 5.75, "c": 7.162, "beta": 105.55}, "sites": [["Pb", "2a", 0, 0, 0], ["Pb", "4i", 0.1953, 0, 0.7376], ["Pb", "4i", 0.3847, 0, 0.6151], ["Zr", "2c", 0, 0, 0.5], ["Zr", "4i", 0.3989, 0, 0.1034], ["Ti", "4i", 0.1992, 0, 0.2827], ["O", "2b", 0, 0.5, 0], ["O", "4f", 0.25, 0.25, 0.5], ["O", "4i", 0.1087, 0, 0.4195], ["O", "4i", 0.2962, 0, 0.2097], ["O", "8j", 0.0514, 0.2401, 0.7137], ["O", "8j", 0.1484, 0.248, 0.1259]]}}, "measured": ["Measured on PbZr0.6Ti0.4O3 (alloy, perovskite): spontaneous polarisation 26.1 μC/cm² (saturation polarisation, sputtered film)."], "ground_state": {"method": "r²SCAN", "program": "dft", "energy_above_hull_meV_per_atom": 33, "magnetic_order": "none"}, "notes_on_the_results": {"notes": ["Those differ slightly, which adds to the error of any difference between the runs, and can by itself fail a check.", "The path has a hump, 56% of the way from the crystal to the reference. It may be far smaller or absent on a better path, and another route could be easier. Without the hump, the barrier would be the reference's own height.", "The path has a gap at every point that was calculated.", "The search went on to far references, which take a large shear, or a shift of over 1.2 Å for some atom or 0.56 Å as a root mean square. Their paths' values are printed only for comparison, since a real crystal may well not switch by so long a route.", "A far one, in space group P-1, lies 388 meV per atom above the crystal. Its unrelaxed path's barrier is 1172 meV per atom, and it carries 65.2 μC/cm²."]}, "run_times": {"this_property": ["r²SCAN relaxation, 5 runs (25 atoms): from 10 s (24 k-points, 2 steps) to 72 s (36 k-points, 20 steps) on 16 vCPUs (Intel Xeon), summing to 3.1 min.", "r²SCAN single point, 3 runs (25 atoms): from 16 s (128 k-points) to 35 s (112 k-points) on 16 vCPUs (Intel Xeon), summing to 85 s.", "r²SCAN single point with band energies, 3 runs (25 atoms): from 19 s (36 k-points, bands at 66 k-points) to 41 s (24 k-points, bands at 104 k-points) on 16 vCPUs (Intel Xeon), summing to 79 s.", "r²SCAN single point with band energies (25 atoms, 36 k-points, bands at 10 k-points): 50 s on 4 vCPUs (Intel Xeon).", "r²SCAN single point with Berry-phase polarisation, 16 runs (25 atoms, 100 k-points): 13 to 62 s each on 16 vCPUs, summing to 9.5 min.", "The learned potential PET-OMat, screening of polarisation-switching paths (25 atoms, 4 paths): 89 s on 4 vCPUs (AMD EPYC).", "r²SCAN single point with Berry-phase polarisation (25 atoms, 100 k-points): 3.2 min on 16 vCPUs (Intel Xeon).", "Together these used 5.1 vCPU-hours."]}}